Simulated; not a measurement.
{"formula": "PdCuAg", "space_group": "Cmcm", "property": "plasma frequency and Fermi velocity", "method": {"name": "r²SCAN", "program": "The DFT code and BoltzTraP2 26.3.1", "known_error": "In our tests on 28 metals, its plasma frequencies missed the measured ones by 13% in the median and were mostly too high, most of all in the magnets Fe and FeSn, at 1.7 and 2.6 times the measured."}, "notes": ["BoltzTraP2 interpolated the bands from 425 irreducible k-points. The sums over the Fermi surface are at 300 K, without spin–orbit coupling. The plasma frequency is Drude's, unscreened. All electrons are taken to have one mean free path λ, which isn't calculated. Correlations that make electrons heavier are left out."], "structure": {"cell": {"a": 2.753, "b": 15.605, "c": 4.08}, "sites": [["Pd", "4c", 0, 0.1065, 0.25], ["Cu", "4c", 0, 0.4592, 0.25], ["Ag", "4c", 0, 0.2944, 0.25]], "relaxed_in": "r²SCAN", "starting_structure": "a calculated one from the Alexandria database"}, "values": {"plasma_frequency_eV": 6.27, "rms_fermi_velocity_1e5_m_per_s": 8.83, "resistivity_times_mean_free_path_1e-16_ohm_m2": 11.3, "lowest_plasma_frequency_eV": 5.88, "highest_plasma_frequency_eV": 6.88, "resistivity_times_mean_free_path_along_best_axis_1e-16_ohm_m2": 8.48, "resistivity_times_mean_free_path_along_worst_axis_1e-16_ohm_m2": 13.8}, "ground_state": {"method": "r²SCAN", "program": "dft", "energy_above_hull_meV_per_atom": 49, "magnetic_order": "none"}, "notes_on_the_results": {"notes": ["The plasma frequency is 6.88 eV along a, 6.01 along b and 5.88 along c, with a root mean square of 6.27. On their own k-mesh, these sums have 0.28 states per eV and atom at the Fermi level.", "The resistivity times λ is 8.48 × 10⁻¹⁶ Ω m² along a, 13.3 along b and 13.8 along c, with a harmonic mean of 11.3."]}, "run_times": {"this_property": ["r²SCAN single point with band energies, 2 runs (6 atoms, 560 k-points): 28 s (bands at 186 k-points) and 31 s (bands at 320 k-points) on 4 vCPUs (Intel Xeon).", "r²SCAN single point with band energies (6 atoms, 560 k-points, bands at 425 k-points): 5 s on 16 vCPUs (AMD EPYC).", "BoltzTraP2, band interpolation and Boltzmann transport, 2 runs (6 atoms, 8 bands): 12 s (425 irreducible k-points) and 15 s (186 irreducible k-points) on 4 vCPUs (AMD EPYC).", "Together these used 7.1 vCPU-minutes."]}}